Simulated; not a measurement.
{"formula": "USnCl6", "space_group": "P-31c", "property": "magnetic ordering temperature, exchange couplings and magnons", "method": {"name": "r²SCAN+U (U = 1 eV on uranium) fit to collinear orders' energies, with a classical Monte Carlo", "program": "The DFT code and UppASD 6.0.2", "known_error": "Our tests had too few crystals with such spins to give its error."}, "notes": ["These values belong to the calculated collinear order, which may well not be the real one, and another order would have others.", "The couplings are from the energies of collinear orders, with the relaxed crystal held. 9 runs were made, in cells of up to 32 atoms. The k-meshes have 12 to 32 points.", "The Curie–Weiss temperature is much rougher than an ordering temperature, and can have the wrong sign where couplings compete.", "With the same couplings, quantum spins S would have mean-field and Curie–Weiss temperatures (S + 1)/S times as large as these classical ones.", "With a U the couplings and magnons may still be too strong. Classical spins order too low, which can hide that in the temperature.", "The remaining notes are on the crystal's structure and ground state.", "The ground state's moments on uranium are the spins alone, without the orbital moments that spin–orbit coupling brings. The real moments on uranium, and their order, may be quite different, or they may vanish.", "In our tests on UO₂, CeO₂ and CeF₃, the gap in r²SCAN+U was about 1 to 3 eV too narrow (against the measured gaps in Chen and Kaltsoyannis, J. Phys. Chem. C 126, 11426, 2022; Lukens et al., Chemical Science, 2023; and Itoh et al., Journal of Luminescence, 2009).", "With spin–orbit coupling a gap in r²SCAN+U is usually too narrow, so it needn't be nearer the real one than the gap without.", "r²SCAN+U can choose the wrong magnetic order, or give one to a crystal that really has none."], "caution": "Some of these results are doubtful; see the notes after them.", "values": {"curie_temperature_K": null}, "structure": {"cell": {"a": 6.685, "c": 12.716}, "sites": [["U", "2c", "1/3", "2/3", 0.25], ["Sn", "2b", 0, 0, 0], ["Cl", "12i", 0.0081, 0.351, 0.1285]], "relaxed_in": "r²SCAN+U (U = 1 eV on uranium)", "starting_structure": "a calculated one, made by putting other elements into a structure from the Materials Project or the Crystallography Open Database and relaxing it with the learned potential PET-OMat"}, "ground_state": {"method": "r²SCAN+U", "program": "dft", "energy_above_hull_meV_per_atom": 27, "magnetic_order": "ferromagnetic", "kind_of_order_is_decided_in_this_method": false}, "notes_on_the_results": {"notes": ["The fit is too poor for any of the figures below to be given as a value. Such a misfit comes from couplings of more than two spins, from orbitals that are filled differently in different orders, or from longer couplings than could be fitted.", "They are fitted to E = −Σ J e·e over pairs of unit vectors, so a positive J favours parallel spins. There are 2 couplings, out to 7.4 Å, which take in those of longer bonds. Of the couplings, 1 is too small to tell from none, and taken as none. The fit misses the energies by 0.15 meV per spin, where those energies span 0.43 meV per spin. The spins are U 2.0 μB, by the orders' net moments. Spin–orbit coupling is left out, and the functional describes the f moments of U badly, so what follows may be far from the truth.", "The chief couplings in meV, each with the first atom's number of such neighbours: U–U +0.04 (6 at 6.69 Å).", "All of one atom's couplings add up to: U +0.26 meV.", "In the model this order is stable against every small turn, so no spiral, canting or other order lies lower.", "In a classical Monte Carlo (UppASD) it orders at 0.50 K, against 1.0 K in mean field. In one direction its order has next to no stiffness, since its layers or chains are hardly coupled or since couplings cancel, and a lone layer or chain of such spins never quite orders. So the Monte Carlo's figure is only an estimate: the temperature at which the order spreads across the finite sample that was simulated, or across one of its layers. Whether and where the real crystal orders would depend on its anisotropy and on quantum fluctuations, which are left out. The Curie–Weiss temperature is +1.0 K for these classical spins.", "Magnons, by UppASD's linear spin-wave theory without anisotropy: their band is 0.39 meV wide, and some spins twist almost freely, at least in one direction, so no stiffness is given for the long waves.", "The remaining notes are on the crystal's structure and ground state.", "The magnetic order is undecided, since the lowest states are too close to rank with confidence.", "The gap depends on the order: in r²SCAN+U and on the same k-points, another state, with opposed spins and no net moment, has a gap that is 0.16 eV wider."]}, "run_times": {"this_property": ["r²SCAN+U single point, 2 runs (16 atoms, 32 k-points, spin-polarised): 69 to 90 s each on 4 vCPUs (AMD EPYC).", "r²SCAN+U single point, 7 runs (32 atoms, spin-polarised): from 26 s (16 k-points) to 54 s (12 k-points) on 16 vCPUs, summing to 4.4 min.", "UppASD, classical Heisenberg Monte Carlo temperature scan with the model's ground state and spin waves (2 spins and 6 couplings per cell, supercells of some thousands of spins): 28 s on 16 vCPUs (AMD EPYC).", "Together these used 89 vCPU-minutes."]}}